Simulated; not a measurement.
{"formula": "ZnInAlO4", "space_group": "Cmcm", "property": "core-level binding energy in X-ray photoemission", "of": {"line": "Al 2p3/2"}, "method": {"name": "HSE06 without the valence electrons' spin–orbit coupling, with a core electron taken out of one atom in a supercell of 56 atoms, and the valence electrons relaxed (ΔSCF)", "program": "dft", "known_error": "In our tests without moments, this calculation in HSE06 missed 25 measured lines of B to Ti by 0.45 eV on average, mostly on the low side."}, "notes": ["The hole leaves the supercell charged. The DFT code adds 0.64 eV for its periodic images, with the electrons' permittivity of 3.6 to 3.7 that it gives in r²SCAN.", "Counted from the valence band's top, an energy tells as much of that top as of the atom's charge, and a spectrum that is counted from the Fermi level would lie higher.", "The energies are the calculation's own, with no measured line to set their scale. In the supercell, the DFT code's search for a lower state of the electrons was off. Satellites, vibrations and surfaces are left out.", "The remaining notes are on the crystal's structure and ground state.", "The gap of an oxide of Zn, Cd, In or tetravalent Sn in r²SCAN is often half the real one."], "structure": {"cell": {"a": 5.771, "b": 8.797, "c": 6.348}, "sites": [["Zn", "4c", 0, 0.3353, 0.25], ["In", "4a", 0, 0, 0], ["Al", "4c", 0, 0.6494, 0.25], ["O", "8f", 0, 0.2409, 0.5213], ["O", "8g", 0.2355, 0.5143, 0.25]], "relaxed_in": "r²SCAN", "starting_structure": "a calculated one from the Alexandria database"}, "values": {"binding_energy_from_the_valence_band_top_eV": 70.94, "counted_from": "the valence band's top"}, "ground_state": {"method": "r²SCAN", "program": "dft", "energy_above_hull_meV_per_atom": 92, "magnetic_order": "none"}, "notes_on_the_results": {"notes": ["The same calculation in plain r²SCAN gives 73.33 eV. Part of that difference is the core's own, and alike in all of the element's crystals."]}, "run_times": {"this_property": ["HSE06 single point (14 atoms, 32 k-points): 10 s on 16 vCPUs (AMD EPYC).", "r²SCAN DFPT permittivity and Born charges with their ground state (14 atoms, 128 k-points, further k-points of its own for the field's response): 21 s on 16 vCPUs (AMD EPYC).", "pydefect, image-charge correction: 1 s on 4 vCPUs (Intel Xeon).", "HSE06 ΔSCF core-level binding energy from a ground state and a spin-polarised core-hole run (56 atoms, 8 k-points): 15 min on 16 vCPUs (AMD EPYC).", "r²SCAN single point (14 atoms, 32 k-points): 7 s on 4 vCPUs (AMD EPYC).", "r²SCAN ΔSCF core-level binding energy from a ground state and a spin-polarised core-hole run (56 atoms, 8 k-points): 54 s on 16 vCPUs (AMD EPYC).", "Together these used 4.3 vCPU-hours."]}}